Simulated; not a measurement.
{"material": "amorphous Sn₆₂Al₃₈ oxide", "nominal_atomic_percent": {"Al": 13.52, "O": 64.41, "Sn": 22.06}, "how_its_cells_were_made": "The learned potential PET-MAD-S 1.6 cooled 6 melts of about 103 atoms (starting temperature 3300 to 3800 K) at 73 to 83 K/ps, with its pressure corrected to DFT's, to 45% of their starting temperature, and then to 300 K in a few ps. VASP, in r²SCAN+rVV10 without spin, then relaxed each glass's atoms and volume at 0 K. Springs kept the hot anions from pairing. So fast a quench leaves more disorder than a real glass has, and the composition may really crystallise or unmix.", "cell": "Number 3 of 6. One cell's values scatter about the glass's.", "atoms_in_the_cell": {"Al": 14, "O": 67, "Sn": 23}, "structure": {"method": "A learned potential's quench, last relaxed in r²SCAN+rVV10 by our DFT code.", "cubic_cell_side_angstrom": 10.658, "positions_angstrom": {"Al": [[9.71, 4.4, 2.0], [3.36, 2.08, 4.48], [0.33, 8.43, 9.62], [4.8, 6.88, 2.68], [7.24, 5.44, 2.22], [6.53, 9.17, 2.44], [4.8, 3.52, 2.07], [6.1, 1.11, 0.54], [10.35, 3.81, 7.3], [2.89, 10.17, 7.11], [2.81, 2.07, 1.21], [4.23, 4.22, 9.62], [7.44, 2.38, 2.99], [2.02, 1.99, 8.78]], "O": [[8.66, 8.25, 5.74], [9.73, 10.12, 1.57], [8.59, 1.11, 3.26], [5.98, 2.19, 2.0], [0.19, 4.96, 8.62], [3.35, 3.16, 8.36], [7.48, 5.91, 4.03], [10.08, 7.57, 8.31], [0.44, 7.58, 0.61], [4.09, 0.67, 0.9], [8.41, 10.41, 8.55], [8.72, 3.23, 8.02], [0.78, 7.3, 5.71], [6.57, 10.34, 3.98], [9.24, 5.62, 6.47], [6.4, 1.34, 6.95], [1.84, 7.65, 8.98], [9.89, 2.91, 5.7], [6.39, 6.49, 6.47], [4.01, 9.08, 8.14], [8.07, 3.81, 2.3], [0.14, 2.91, 2.68], [10.61, 10.08, 9.83], [3.32, 2.84, 2.82], [7.84, 5.82, 9.1], [9.58, 3.83, 0.17], [2.08, 5.57, 3.87], [2.66, 9.03, 0.46], [8.11, 8.64, 3.1], [0.63, 2.25, 7.77], [6.37, 7.2, 1.83], [4.81, 6.07, 9.18], [3.75, 0.47, 3.76], [6.95, 2.96, 4.55], [1.65, 2.47, 10.47], [4.98, 8.25, 10.51], [3.41, 6.53, 1.58], [10.47, 7.56, 3.26], [5.77, 3.35, 9.11], [1.64, 2.13, 4.93], [5.98, 9.22, 6.41], [4.58, 6.65, 4.45], [5.47, 4.94, 2.86], [2.26, 8.31, 3.26], [10.02, 4.99, 3.77], [3.91, 0.88, 6.28], [10.58, 10.53, 4.35], [1.07, 4.61, 6.37], [4.28, 3.38, 5.33], [3.19, 6.51, 6.88], [2.61, 5.18, 9.94], [8.77, 0.63, 6.12], [6.72, 8.12, 8.5], [8.28, 8.33, 0.0], [8.84, 6.06, 1.64], [3.39, 9.01, 5.69], [6.82, 10.26, 1.1], [2.78, 0.45, 8.74], [0.77, 5.02, 1.52], [4.79, 8.82, 2.85], [4.03, 3.36, 0.52], [7.71, 1.76, 10.57], [1.75, 0.72, 1.94], [6.6, 5.02, 0.48], [6.42, 4.0, 6.72], [5.6, 0.41, 9.49], [1.2, 10.21, 6.81]], "Sn": [[7.9, 2.56, 6.27], [3.08, 9.88, 2.29], [4.91, 2.68, 7.18], [8.54, 10.01, 4.57], [5.94, 4.99, 5.01], [10.53, 0.95, 2.66], [9.37, 8.0, 1.64], [8.26, 7.03, 7.52], [6.63, 10.25, 7.97], [9.34, 6.62, 4.69], [1.03, 6.43, 7.47], [4.91, 10.11, 5.0], [3.97, 10.02, 9.95], [0.19, 1.02, 6.12], [7.74, 3.78, 9.78], [1.42, 6.72, 2.29], [2.67, 7.22, 5.02], [3.29, 7.07, 10.29], [4.96, 7.42, 7.43], [0.87, 3.95, 4.47], [0.82, 4.32, 10.35], [8.75, 10.5, 10.47], [6.68, 6.98, 10.34]]}}, "density": {"method": "The volume that VASP's r²SCAN+rVV10 gave after the learned potential's quench.", "known_error": "It was 4% from the measured density (root mean square) in 45 oxide glasses and dense films.", "g_per_cm3": 5.73}, "thermal_conductivity": {"method": "Calculated by the harmonic theory of Allen and Feldman, in r²SCAN+rVV10 without spin, by our plane-wave PAW DFT code. That relaxed the cell's atoms again at its volume, to 0.003 eV/Å, and found its force constants by perturbation theory, at 500 eV and Γ. They were interpolated to 4×4×4 wavevectors, with the long-ranged forces of the Born charges. A mode's diffusivity sums its couplings to the others by the heat flux, and we gave that sum's delta function a Gaussian's standard deviation of 1.3 meV, which is four spacings of the lower half of the modes. The modes have Bose–Einstein statistics, and the structure is frozen at every temperature. Anharmonicity, the long free paths of sound waves, any electrons' heat and a film's interfaces are left out.", "known_error": "It usually reads low, and it failed its check on films. For about 55 bulk oxide glasses at room temperature, it gave a median 0.8 of the measured value, and 0.65 to 1.1 for eight in ten. About a quarter of those were measured as diffusivities, which we multiplied by our own heat capacities. For 19 oxide and nitride films the median was 0.8 too, but that range was 0.5 to 1.6, and it predicted the changes between one laboratory's films no better than assuming none. In–Zn and In–Ga–Zn oxides read 0.45 to 0.75, and no oxide of Hf or Zr could be checked. Other temperatures are nearly unchecked, and the cold values can be much lower still, as Si₃N₄'s was at 100 K.", "at_300_k_w_per_m_k": 0.871, "along_x_y_and_z_at_300_k_w_per_m_k": [0.841, 0.853, 0.919], "by_temperature_w_per_m_k": {"100 K": 0.404, "150 K": 0.577, "200 K": 0.707, "250 K": 0.802, "300 K": 0.871, "400 K": 0.957, "500 K": 1.01, "600 K": 1.03}}, "dielectric_response": {"method": "Perturbation theory in r²SCAN+rVV10 by our DFT code, on a shifted 2×2×2 mesh, with the ions' part from the harmonic modes at Γ. One soft mode can dominate that part in a cell.", "known_error": "These weren't themselves checked against measurements. In 356 oxide cells both constants were a median 2% above those of a method in VASP, whose static constant erred by about 25% against measured oxides. That one was 1.6 to 1.8 times too high for five of nine films with much La or Zr, and only 0.4 to 0.6 of the four highest measured constants, those of Nb₂O₅, SrTa₂O₆, LaLuO₃ and a bismuth borate.", "electronic_dielectric_constant": 3.89, "static_dielectric_constant": 13.4, "mean_born_charges_e": {"Al": 2.97, "O": -2.02, "Sn": 4.07}}, "run_times": ["r²SCAN+rVV10 relaxation, perturbation theory with a field and Allen–Feldman sums in our DFT code (104 atoms): 538 s on 16 vCPUs (AMD EPYC)."]}